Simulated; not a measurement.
{"formula": "GaN", "space_group": "P6_3mc", "property": "a dopant's or impurity's charge states, levels and formation energy", "of": {"defect": "interstitial H"}, "series": ["Guests between the atoms in GaN (P6_3mc)", "H between the atoms in different crystals"], "results": {"r²SCAN": {"method": {"name": "r²SCAN supercell at one k-point, searched from several starting structures in PBEsol, corrected for its size, and set against HSE06's band edges, with the energies of the states that are stable or nearly so from a larger supercell of 140 atoms", "program": "VASP 6.6.1 for the supercells and the alignment of the band edges, and our DFT code for the host's permittivities, gap in HSE06 and competing phases, with our own scripts for the search, the relaxations and the size correction", "known_error": "As it's run here, 10 levels of interstitial hydrogen were 0.07 eV from measured ones on average, or 25% of their mean depth, and mostly too deep. The tests of the method as it's run here weren't blind: the calculation, and our rules for which values count, were refined after results on those cases had been seen, though nothing was fitted to them. With earlier builds and no larger supercell, a blind test passed our mark on hydrogen in eight semiconductors, whose depths were 0.07 eV from measured ones on average (17% of the mean depth). In wide gaps hydrogen came out deep where a shallow state is also seen. Formation energies were checked only for 8 interstitial 3d metals in Si, and were 0.43 eV (16%) from measured ones on average, and mostly too low.", "formation_energies": "They are VASP's, all lowered by 0.07 eV, which is our DFT code's difference from it on single points at a charge of +1, each with its own elements. That is because VASP's PAW files here are lighter."}, "values": {"host_band_gap_in_HSE06_eV": 3.21, "stable_charges": [1, -1], "transition_levels": [{"charges": "+1/-1", "above_valence_band_eV": 2.75, "below_conduction_band_eV": 0.46}], "formation_energy_with_fermi_level_at_valence_band_top_eV": {"+1": 0.11, "-1": 5.62}, "formation_energy_with_fermi_level_in_mid_gap_eV": 1.72, "growth_for_these_energies": {"favours_the_defect": "most", "chemical_potentials_from_elements_at_0_K_eV": {"H": -0.71}, "in_equilibrium_with": ["H₂ gas at 1000 K and 1 bar"]}}, "bader_charges": {"method": "Bader's partition of r²SCAN's density in our DFT code, on VASP's structures and spins, in units of e. They are usually much smaller than formal charges.", "by_the_cell's_charge": {"+1": {"guest": 0.25, "nearest_neighbours": [{"element": "N", "count": 1, "mean_charge": -1.43, "in_the_perfect_crystal": -1.67}]}, "−1": {"guest": -0.59, "nearest_neighbours": [{"element": "Ga", "count": 3, "mean_charge": 1.67, "in_the_perfect_crystal": 1.67}]}}}, "second_code": {"method": "Our DFT code repeated the stable states in r²SCAN as single points on VASP's structures and spins, with its own PAW files and its own energies of the elements. It then searched each for a lower electronic state, with the spin free and the atoms held. The structures, the band edges, any change in a larger supercell and any hydrogen-like estimate are taken from the first calculation, so those aren't checked.", "levels_above_valence_band": {"(+1/−1)": {"VASP_eV": 2.75, "dft_eV": 2.79, "difference_as_percent_of_the_gap": 1.0}}, "formation_energy_from_the_elements_in_mid_gap": {"VASP_eV": 1.08, "dft_eV": 1.01, "difference_as_percent": -6.4}, "search_by_charge": {"+1": "It found no state more than 0.05 eV lower.", "−1": "It found no state more than 0.05 eV lower."}}}, "HSE06": {"method": {"name": "HSE06 supercell at one k-point, with the atoms relaxed from where r²SCAN left them after a search in PBEsol, and corrected for its size, with r²SCAN's changes of energy in a larger supercell of 140 atoms", "program": "Our DFT code, after the semilocal runs in VASP 6.6.1, with our own scripts for the search, the relaxations and the size correction", "known_error": "As it's run here, 10 levels of interstitial hydrogen were 0.06 eV from measured ones on average, or 23% of their mean depth. The tests of the method as it's run here weren't blind: the calculation, and our rules for which values count, were refined after results on those cases had been seen, though nothing was fitted to them. With an earlier build of VASP, no larger supercell and the atoms held, a blind test passed our mark on hydrogen in eight semiconductors, whose depths were 0.09 eV from measured ones on average (20% of the mean depth). In wide gaps hydrogen came out deep where a shallow state is also seen."}, "values": {"host_band_gap_eV": 3.21, "stable_charges": [1, -1], "transition_levels": [{"charges": "+1/-1", "above_valence_band_eV": 2.84, "below_conduction_band_eV": 0.38}]}}, "DD-RSH-CAM": {"method": {"name": "DD-RSH-CAM supercell at one k-point, with the atoms relaxed from where r²SCAN left them after a search in PBEsol, and corrected for its size, with r²SCAN's changes of energy in a larger supercell of 140 atoms", "program": "Our DFT code, after the semilocal runs in VASP 6.6.1, with our own scripts for the search, the relaxations and the size correction", "known_error": "As it's run here, 10 levels of interstitial hydrogen were 0.18 eV from measured ones on average, or 67% of their mean depth, and mostly too deep. We count that as a miss. The tests of the method as it's run here weren't blind: the calculation, and our rules for which values count, were refined after results on those cases had been seen, though nothing was fitted to them. With an earlier build of VASP, no larger supercell and the atoms held, a blind test passed our mark on hydrogen in eight semiconductors, whose depths were 0.13 eV from measured ones on average (29% of the mean depth). In wide gaps hydrogen came out deep where a shallow state is also seen."}, "values": {"host_band_gap_eV": 3.63, "stable_charges": [1, -1], "transition_levels": [{"charges": "+1/-1", "above_valence_band_eV": 3.25, "below_conduction_band_eV": 0.38}]}}}, "agreement": "The functionals r²SCAN, HSE06 and DD-RSH-CAM agree that this defect can turn positive (a donor level) or negative (an acceptor level), and that it is stable at a charge of +1 and −1. A level counts here however deep it is, and needn't dope the crystal. The one level that can be compared is (+1/−1): r²SCAN, HSE06 and DD-RSH-CAM put it 86%, 88% and 90% of the way up their gaps, and differ by 4% of the gap. These results aren't independent: the hybrids start from r²SCAN's structures and spins, or from each other's, and try no other charge, and r²SCAN takes HSE06's band edges.", "formation_energy_from_the_elements_in_mid_gap": {"about": "The guest comes from its element at 0 K, and any atom that it replaces returns to its own, so no compound limits their chemical potentials. The Fermi level is in the middle of HSE06's gap, and each method has its own lowest charge there. The elements have r²SCAN's structures and magnetic orders in each method, but for weak moments and moves worth under 0.05 eV, and any change that r²SCAN found in a larger supercell is added in each. Unless it's noted otherwise, the r²SCAN and rev-vdW-DF2 values are VASP's, shifted by our DFT code's difference from it on single points in r²SCAN. The HSE06 value comes from the same code and supercells as its levels, with no dispersion forces. The rev-vdW-DF2 value comes from single points in VASP on r²SCAN's structures and spins, at each charge within 0.5 eV of the lowest in r²SCAN. HSE06's and rev-vdW-DF2's formation energies haven't been checked against measurements.", "r²SCAN": {"program": "VASP, shifted towards our DFT code", "charge": 1, "energy_eV": 1.01}, "HSE06": {"program": "our DFT code", "charge": 1, "energy_eV": 0.97, "by_charge_with_fermi_level_at_valence_band_top_eV": {"+1": -0.64, "−1": 5.04}}, "rev-vdW-DF2": {"program": "VASP, shifted towards our DFT code", "charge": 1, "energy_eV": 1.11}, "agreement": {"on_the_sign": "they agree", "spread_eV": 0.14, "spread_as_percent_of_the_mean_size": 14}}, "explaining_quantities": {"about": "These are for the first supercell, and the charges that came out stable, except those whose energy is only an estimate. Each functional relaxes from the last one's structure, and stops once it's predicted to gain under 8 meV more (16 in r²SCAN, after its first step), so distances may be a few hundredths of an Å off its own minimum, or still the last one's. One k-point can split bonds that should be equal, by as much as 6% for a soft centre in a narrow gap, and so a splitting of that size doesn't show a real distortion. A guest's move off its site may be false too. Orbitals are Kohn–Sham ones at the supercell's one k-point, which misses the band edges, and count from that functional's own valence-band top with no correction for the cell's charge, so they aren't transition levels. The nearest atoms needn't all be bonded.", "host_band_edges_on_r²SCAN's_structure_with_the_mean_potentials_aligned": {"r²SCAN": {"valence_band_top_eV": 0.0, "conduction_band_bottom_eV": 2.33}, "HSE06": {"valence_band_top_eV": -0.56, "conduction_band_bottom_eV": 2.65}}, "host_static_permittivity_in_r²SCAN_principal_values": [9.6, 9.6, 10.6], "r²SCAN": {"moments_and_shares": "within VASP's atomic spheres", "by_charge": {"+1": {"nearest_atoms_Å": {"N": [1.01], "Ga": [1.92, 2.29, 2.42]}, "largest_move_of_a_host_atom_Å": 0.7, "the_cell's_moment_μB": 0, "highest_filled_orbital": {"eV": -0.22, "percent_on_the_guest": 0}, "lowest_empty_orbital": {"eV": 3.24, "percent_on_the_guest": 0}}, "-1": {"nearest_atoms_Å": {"Ga": [1.82, 1.83, 1.83], "N": [2.32]}, "largest_move_of_a_host_atom_Å": 0.13, "the_cell's_moment_μB": 0, "highest_filled_orbital": {"eV": 1.04, "percent_on_the_guest": 26}, "lowest_empty_orbital": {"eV": 3.47, "percent_on_the_guest": 1}}}}, "HSE06": {"moments_and_shares": "Hirshfeld's and Voronoi's, in our DFT code", "by_charge": {"+1": {"nearest_atoms_Å": {"N": [1.01], "Ga": [1.94, 2.29, 2.42]}, "largest_move_of_a_host_atom_Å": 0.71, "the_cell's_moment_μB": 0, "highest_filled_orbital": {"eV": -0.27, "percent_on_the_guest": 0}, "lowest_empty_orbital": {"eV": 4.14, "percent_on_the_guest": 2}}, "-1": {"nearest_atoms_Å": {"Ga": [1.84, 1.84, 1.85], "N": [2.29, 2.29, 2.29]}, "largest_move_of_a_host_atom_Å": 0.13, "the_cell's_moment_μB": 0, "highest_filled_orbital": {"eV": 1.14, "percent_on_the_guest": 36}, "lowest_empty_orbital": {"eV": 4.37, "percent_on_the_guest": 1}}}}, "DD-RSH-CAM": {"moments_and_shares": "Hirshfeld's and Voronoi's, in our DFT code", "by_charge": {"+1": {"nearest_atoms_Å": {"N": [1.0], "Ga": [1.95, 2.28, 2.41]}, "largest_move_of_a_host_atom_Å": 0.71, "the_cell's_moment_μB": 0, "highest_filled_orbital": {"eV": -0.29, "percent_on_the_guest": 0}, "lowest_empty_orbital": {"eV": 4.66, "percent_on_the_guest": 2}}, "-1": {"nearest_atoms_Å": {"Ga": [1.84, 1.84, 1.85], "N": [2.29, 2.29, 2.29]}, "largest_move_of_a_host_atom_Å": 0.13, "the_cell's_moment_μB": 0, "highest_filled_orbital": {"eV": 1.19, "percent_on_the_guest": 37}, "lowest_empty_orbital": {"eV": 4.9, "percent_on_the_guest": 1}}}}}, "structure": {"host": {"relaxed_in": "r²SCAN", "relaxed_by": "our DFT code", "cell": {"a": 3.184, "c": 5.184}, "sites": [["Ga", "2b", "1/3", "2/3", 0], ["N", "2b", "1/3", "2/3", 0.3768]], "starting_structure": "a calculated one from the Materials Project"}, "defect_in_r²SCAN": {"supercell_vectors_Å": [[9.552, 0.0, 0.0], [4.776, 8.272, 0.0], [0.0, 0.0, 10.369]], "the_16_nearest_atoms_from_the_guest_by_charge_Å": {"+1": [["N", -0.11, 0.12, 1.0], ["Ga", -0.14, 0.16, -1.91], ["Ga", 1.53, -0.83, 1.49], ["Ga", -1.77, -0.82, 1.45], ["Ga", -0.13, 2.02, 1.43], ["N", 1.49, -0.79, -1.88], ["N", -1.76, -0.8, -1.89], ["N", -0.13, 2.04, -1.9], ["N", 1.46, -2.62, 0.76], ["N", 3.05, 0.13, 0.76], ["N", -1.72, -2.62, 0.75], ["Ga", 1.46, -2.62, -1.2], ["Ga", 3.06, 0.14, -1.2], ["N", 1.46, 2.88, 0.75], ["Ga", -1.72, -2.62, -1.2], ["N", -3.3, 0.13, 0.75]], "-1": [["Ga", 0.0, -1.72, -0.62], ["Ga", -1.49, 0.86, -0.62], ["Ga", 1.49, 0.86, -0.62], ["N", 1.63, 0.94, 1.35], ["N", 0.0, -1.88, 1.36], ["N", -1.63, 0.95, 1.36], ["N", -1.66, -0.95, -1.36], ["N", 1.66, -0.95, -1.36], ["N", 0.0, 1.91, -1.36], ["Ga", -1.58, -0.91, 1.94], ["Ga", 1.58, -0.91, 1.94], ["Ga", 0.0, 1.83, 1.93], ["Ga", 0.0, 3.68, -0.66], ["Ga", 3.19, -1.84, -0.66], ["Ga", -3.19, -1.84, -0.66], ["Ga", -1.6, -0.92, -3.27]]}}}, "notes": {"on all the methods": ["Charges from +1 to −1 were calculated, in a supercell of 72 atoms whose images lie 9.6 Å apart. There, at one mean-value k-point, away from Γ, VASP relaxed 43 defect structures with PBEsol, and then, with r²SCAN, the best at each charge that the defect held. A relaxation stops, often at its first step in the second functional, once it is predicted to gain under 4 meV more in the first or 8 meV in the second (16 after its first step), and that gain is counted. One that runs out of steps may have up to 50 meV left. The size correction (after Kumagai and Oba) uses a static permittivity of 9.6 to 10.6 by axis. Of the structures in PBEsol, 24 began from random places, at charges of +1 and −1, and ten of these came to no usable end. Where PBEsol left other forms near the best there, the lowest few were relaxed in r²SCAN too. Last, four in PBEsol began from the best structure of a nearby charge. That stage, with its finds carried to nearby charges, lowered the first supercell's own state by 0.11 eV at +1.", "Only the nearest neighbours are listed, so longer bonds may be left out.", "Every value leaves out spin–orbit coupling, which in r²SCAN hardly changes the host's gap.", "The host was relaxed with its symmetry kept. On a coarser k-mesh that both codes took, VASP's gap with the supercell's PAW files differs from our DFT code's in HSE06 by −0.009 eV (−0.3%), and in DD-RSH-CAM by −0.003 eV (−0.1%).", "DD-RSH-CAM's share of exact exchange comes from the electronic permittivity in r²SCAN, and wasn't made self-consistent. Fitted to the screening in the random-phase approximation on r²SCAN's bands, its inverse range is 1.44 Å⁻¹.", "The search can still miss a lower structure. In 91 settled defects of a random sample, twelve further random starting structures at each charge that they held lowered the least energy at some Fermi level by over 0.1 eV in 11, in r²SCAN's first supercell. The median of those falls was 0.4 eV (17% of the gap), and the largest 1.9 eV. Counting unstable charges too, 27 of 424 states fell by over 0.1 eV. This record's values include no such further random structures.", "At a charge of +1, the stage with random starts replaced the search's earlier state, for a gain of under 0.5 eV. That earlier state didn't go on to any larger supercell or hybrid, where it could be the lower. ", "To scale any error here, 0.1 eV is 3.1% of this crystal's gap in HSE06. The tests and other runs of ours that the methods' notes cite mostly used earlier builds of the programs."], "on r²SCAN": ["Aligned by the mean electrostatic potential, HSE06's valence-band top lies 0.56 eV below r²SCAN's, and its conduction-band bottom 0.32 eV above r²SCAN's, whose gap is 2.33 eV with the supercell's settings. Unless it is said below, a deep level stays put while those edges move, so its depth changes by that edge's shift.", "With r²SCAN, VASP also relaxed the states that are stable or nearly so in a larger supercell, of 140 atoms whose images lie 12.2 Å apart, and corrected them likewise. That changed their energies by −0.02 eV at +1, 0.00 eV at 0 and −0.03 eV at −1. The results include those changes, while the structures are the first cell's. Any other charge takes the change of the nearest one that was repeated. Counting from the valence-band top, the first cell alone gave (+1/−1) at 2.76 eV.", "The level (+1/−1) takes more than one electron at once (negative U), and there the charge 0 lies 0.43 eV higher by a hydrogen-like estimate.", "At a charge of +1, it has 1 N at 1.01 Å, and one Ga atom has moved 0.7 Å away from it. At a charge of −1, it has 3 Ga at 1.83 Å.", "H₂ is taken as no richer than at 1000 K and 1 bar, and all else is at 0 K.", "HSE06 often makes so wide a gap too narrow, by a few tenths of an eV or, in the widest, by over 2 eV, so levels may lie further from one edge or both than is given, and one just inside the true gap may be missed. The edges' error also passes into the formation energies of charged states, and of those with a shallow or localised carrier.", "The chemical potentials rest on energies at 0 K in r²SCAN, by our DFT code, of the elements, the host and any competing phases, each relaxed within its symmetry and searched for lower magnetic states in small cells. Those phases were picked from lists of known and predicted crystals by earlier calculations and learned potentials' estimates, so one may have been missed. Unmeasured cells that seem to be only the host with a little of the guest weren't counted."], "on HSE06": ["Our DFT code then relaxed the perfect cell and three of the defect's structures in HSE06, on the same lattice. The perfect cell's atoms hardly moved. The valence-band top and the gap of 3.21 eV are HSE06's by our DFT code for the crystal's own cell, whose atoms were relaxed likewise, but on a k-mesh and with its symmetry kept. That hardly changed the gap.", "At each structure's end our DFT code searched for a lower electronic state, with the net spin free. The atoms were held in that search, so it can miss a state that is lower only once they have moved. For the states that count it found none more than 0.03 eV lower.", "With r²SCAN, VASP also relaxed the states that are stable or nearly so in a larger supercell, of 140 atoms whose images lie 12.2 Å apart, and corrected them likewise. That changed their energies by −0.02 eV at +1, 0.00 eV at 0 and −0.03 eV at −1. HSE06 wasn't run in that cell, and its energies at those charges are given the same changes. Any other charge takes the change of the nearest one that was repeated.", "As the Fermi level rises through the gap, the defect's charge goes from +1 to −1. (+1/−1) lies 2.84 eV above the valence-band top and 0.38 eV below the conduction-band bottom. It takes more than one electron at once (negative U), and there the charge 0 lies 0.35 eV higher by a hydrogen-like estimate.", "Counting from the valence-band top, the study from r²SCAN's energies, in the same gap, has (+1/−1) at 2.75 eV.", "At a charge of +1, it has 1 N at 1.01 Å, and one Ga atom has moved 0.7 Å away from it. At a charge of −1, it has 3 Ga at 1.85 Å.", "The defect's own relaxation in HSE06 gained 0.01 eV at +1, 0.00 eV at 0 and 0.00 eV at −1.", "From H₂ gas at 1000 K and 1 bar, whatever else that would form, H⁺ costs 0.07 eV with the Fermi level at the valence-band top.", "HSE06 often makes so wide a gap too narrow, by a few tenths of an eV or, in the widest, by over 2 eV, so levels may lie further from one edge or both than is given, and one just inside the true gap may be missed."], "on DD-RSH-CAM": ["Our DFT code then relaxed the perfect cell and three of the defect's structures in DD-RSH-CAM, on the same lattice. The perfect cell's atoms hardly moved. The valence-band top and the gap of 3.63 eV are DD-RSH-CAM's by our DFT code for the crystal's own cell, whose atoms were relaxed likewise, but on a k-mesh and with its symmetry kept. That hardly changed the gap. DD-RSH-CAM's share of exact exchange falls from 100% at short range to 18% at long range, which is the inverse of the crystal's electronic permittivity, and is half way between at 0.3 Å.", "At each structure's end our DFT code searched for a lower electronic state, with the net spin free. The atoms were held in that search, so it can miss a state that is lower only once they have moved. For the states that count it found none more than 0.03 eV lower.", "With r²SCAN, VASP also relaxed the states that are stable or nearly so in a larger supercell, of 140 atoms whose images lie 12.2 Å apart, and corrected them likewise. That changed their energies by −0.02 eV at +1, 0.00 eV at 0 and −0.03 eV at −1. DD-RSH-CAM wasn't run in that cell, and its energies at those charges are given the same changes. Any other charge takes the change of the nearest one that was repeated.", "As the Fermi level rises through the gap, the defect's charge goes from +1 to −1. (+1/−1) lies 3.25 eV above the valence-band top and 0.38 eV below the conduction-band bottom. It takes more than one electron at once (negative U), and there the charge 0 lies 0.36 eV higher by a hydrogen-like estimate.", "Counting from the valence-band top, the study from r²SCAN's energies, in HSE06's gap of 3.2 eV, has (+1/−1) at 2.75 eV. That puts (+1/−1) 0.46 eV below HSE06's conduction-band bottom.", "At a charge of +1, it has 1 N at 1.00 Å, and one Ga atom has moved 0.7 Å away from it. At a charge of −1, it has 3 Ga at 1.85 Å.", "The defect's own relaxation in DD-RSH-CAM gained 0.01 eV at +1, 0.01 eV at 0 and 0.01 eV at −1.", "From H₂ gas at 1000 K and 1 bar, whatever else that would form, H⁺ costs −0.40 eV with the Fermi level at the valence-band top."]}, "run_times": ["HSE06 single point, with a search for lower states, in our DFT code (72 atoms): 217 s on 8 vCPUs (AMD EPYC).", "HSE06 relaxation, with a search for lower states, in our DFT code (72 atoms): 87 s on 8 vCPUs (AMD EPYC).", "HSE06 band edges of the host in our DFT code (4 atoms): 6 s on 16 vCPUs (AMD EPYC).", "HSE06 relaxation of the host's own cell in our DFT code (4 atoms): 14 s on 8 vCPUs (Intel Xeon).", "HSE06 band edges of the host in our DFT code (4 atoms): 13 s on 8 vCPUs (AMD EPYC).", "HSE06 relaxation, with a search for lower states, in our DFT code, 3 runs (73 atoms): 18 to 30 s each on one H200.", "DD-RSH-CAM single point, with a search for lower states, in our DFT code (72 atoms): 358 s on 8 vCPUs (AMD EPYC).", "DD-RSH-CAM relaxation, with a search for lower states, in our DFT code (72 atoms): 154 s on 8 vCPUs (AMD EPYC).", "DD-RSH-CAM band edges of the host in our DFT code (4 atoms): 7 s on 16 vCPUs (AMD EPYC).", "DD-RSH-CAM relaxation of the host's own cell in our DFT code (4 atoms): 15 s on 8 vCPUs (AMD EPYC).", "DD-RSH-CAM band edges of the host in our DFT code (4 atoms): 21 s on 8 vCPUs (Intel Xeon).", "DD-RSH-CAM relaxation, with a search for lower states, in our DFT code, 3 runs (73 atoms): 22 to 27 s each on one H200.", "HSE06 single point of a reference in our DFT code (2 atoms): 5 s on 8 vCPUs (AMD EPYC).", "DD-RSH-CAM single point of a reference in our DFT code (2 atoms): 7 s on 8 vCPUs (AMD EPYC).", "r²SCAN single point, with a search for lower states, in our DFT code, 3 runs (72 to 73 atoms): 29 to 46 s each on 8 vCPUs (AMD EPYC, Intel Xeon).", "r²SCAN single point of a reference in our DFT code (2 atoms): 4 s on 8 vCPUs (AMD EPYC)."]}